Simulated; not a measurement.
{"formula": "GaPH4Cl4", "space_group": "I4_1/a", "property": "refractive index and optical absorption", "method": {"name": "r²SCAN+rVV10 by independent particles, moved to HSE06's gap, without excitons, local fields, phonons or spin–orbit coupling", "program": "dft", "known_error": "In our tests on three crystals of molecules or rare-gas atoms the refractive index was 6 to 9% too high, partly because their relaxed cells are denser than the measured ones."}, "notes": ["The onsets rest on HSE06's gap, which is too narrow in such crystals, and leave out excitons, which lower a real edge and so take back much of that error, or reverse it. In our two tests, that gap lay 0.3 and 0.4 eV above the measured edge of absorption.", "The remaining notes are on the crystal's structure and ground state.", "In a crystal of molecules, the gap in r²SCAN+rVV10 was typically 35 to 45% narrower than by G₀W₀ in our tests."], "caution": "The crystal's structure or ground state is in some doubt; see the notes after the results.", "structure": {"origin_choice": 2, "cell": {"a": 6.533, "c": 18.541}, "sites": [["Ga", "4a", 0, 0.25, 0.125], ["P", "4b", 0, 0.25, 0.625], ["H", "16f", 0.0981, 0.1072, 0.6689], ["Cl", "16f", 0.1177, 0.4929, 0.1946]], "relaxed_in": "r²SCAN+rVV10", "starting_structure": "a calculated one, made by putting other elements into a structure from the Materials Project or the Crystallography Open Database and relaxing it with the learned potential PET-OMat"}, "values": {"refractive_index_at_long_wavelengths": 1.67, "electronic_permittivity": 2.78, "refractive_index_at_589_nm": 1.69, "refractive_index_at_589_nm_by_polarisation": {"across c": 1.68, "along c": 1.71}, "birefringence_at_long_wavelengths": 0.02, "birefringence_at_589_nm": 0.021, "abbe_number": 42, "onset_of_direct_absorption_at_1_per_μm_eV": 6.16, "onset_above_band_gap_eV": 0.26, "onset_of_direct_absorption_at_10_per_μm_eV": 6.43, "direct_absorption_at_589_nm_per_μm": 0, "efficiency_of_an_ideal_solar_cell_0.5_μm_thick_by_direct_absorption_percent": 0.0}, "ground_state": {"method": "r²SCAN+rVV10", "program": "dft", "energy_above_hull_meV_per_atom": 9, "magnetic_order": "none"}, "notes_on_the_results": {"notes": ["Every transition is moved up by 0.92 eV, which makes the least direct gap 5.94 eV, as in HSE06. The band gap in HSE06 is 5.90 eV, and without phonons nothing is absorbed between the two.", "The transition across r²SCAN+rVV10's least direct gap, at Γ, is weak: its Kane energy 2|p|²/m is 0.60 eV, as a mean over polarisations (0.90 across c and 0.00 along c). That is summed over the 2 transitions within about 0.03 eV of the lowest. The first transition at that point whose mean Kane energy is 1 eV or more lies 0.26 eV higher.", "Some polarisation reaches 1 per μm at 6.06 eV, and at 6.33 eV all of them do, a spread of 0.27 eV. By axis, it is first reached at 6.06 eV across c and 6.33 eV along c.", "Up to 13 eV, the mean ε₂, smoothed by 0.1 eV, has peaks of 4.8 at 8.6 eV, 4.2 at 10.2 eV and 5.1 at 12.4 eV.", "The remaining notes are on the crystal's structure and ground state.", "The crystal's relaxation moved far from the starting structure.", "The crystal lies 9 meV per atom above another structure of this formula, one from our own calculations in space group P2_1/m."]}, "run_times": {"this_property": ["HSE06 single point with band energies (20 atoms, 16 k-points, bands at 4 k-points): 24 s on 16 vCPUs (Intel Xeon).", "r²SCAN+rVV10 single point with independent-particle optics (20 atoms, 75 k-points, 127 bands, k·p interpolation between the k-points): 1.8 min on 4 vCPUs (Intel Xeon).", "r²SCAN+rVV10 single point with independent-particle optics (20 atoms, 75 k-points, 1 k-point for the optics, 45 empty bands): 19 s on 16 vCPUs (Intel Xeon).", "Together these used 19 vCPU-minutes."]}}